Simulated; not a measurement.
{"formula": "Li4NiFeO6", "space_group": "C2", "property": "effective masses", "method": {"name": "r²SCAN+U without spin–orbit coupling or phonons, as the bare bands' conductivity masses, averaged over each edge's carriers at 300 K", "program": "The DFT code and BoltzTraP2 26.3.1"}, "notes": ["A carrier's mass is the harmonic mean over directions.", "The distance to the next band is the least at one k-point, among the states within 0.1 eV of the edge.", "The moments are held in their order, which a real crystal may have lost at 300 K. Another order, even of nearly the same energy, can halve or double a heavy mass.", "Values are capped at 50 mₑ. A heavier mass is only rough, and the interpolation's noise can make it far too light.", "These masses can depend strongly on the U, and with the same U two codes differed by a quarter in one of our tests. Real carriers in such a crystal may hop as small polarons, which are left out.", "The remaining notes are on the crystal's structure and ground state.", "In our tests on oxides, the gap in r²SCAN with a U missed measured ones by 0.5 eV on average, and was about as often too wide as too narrow.", "r²SCAN+U can choose the wrong magnetic order, or give one to a crystal that really has none."], "caution": "Some of these results are doubtful; see the notes after them.", "structure": {"cell": {"a": 4.87, "b": 8.421, "c": 4.958, "beta": 109.47}, "sites": [["Li", "2a", 0, 0, 0], ["Li", "2a", 0, 0.3244, 0], ["Li", "2a", 0, 0.6658, 0], ["Li", "2b", 0, 0.1613, 0.5], ["Ni", "2b", 0, 0.8303, 0.5], ["Fe", "2b", 0, 0.4952, 0.5], ["O", "4c", 0.2174, 0.6633, 0.7249], ["O", "4c", 0.2482, 0.4824, 0.2756], ["O", "4c", 0.246, 0.8419, 0.2793]], "relaxed_in": "r²SCAN+U (U = 2.4 eV on Ni and 2.5 eV on Fe)", "starting_structure": "a calculated one from the Open Quantum Materials Database"}, "values": {"electron_mass_mₑ": 2.9, "electron_masses_by_direction_mₑ": {"at 2° from [101]": 1.6, "along b": 4.6, "at 3° from [10−1]": 5.7}, "electron_density_of_states_mass_mₑ": 5.0, "effective_density_of_conduction_states_at_300_K_per_cm3": 2.8e+20, "distance_to_the_next_conduction_band_of_its_spin_eV": 0.08, "hole_mass_mₑ": 14, "hole_masses_by_direction_mₑ": {"along a": 7.2, "along b": 16, "normal to the ab plane": "over 50"}, "hole_density_of_states_mass_mₑ": 16, "effective_density_of_valence_states_at_300_K_per_cm3": 1.5e+21, "distance_to_the_next_valence_band_of_its_spin_eV": 0.46}, "ground_state": {"method": "r²SCAN+U", "program": "dft", "energy_above_hull_meV_per_atom": 14, "magnetic_order": "antiferromagnetic"}, "notes_on_the_results": {"notes": ["Holes: 7.25 mₑ along a, 15.6 along b and 80 normal to the ab plane, with a harmonic mean of 14.0. Their density-of-states mass, with all bands and valleys, is 15.6 mₑ. At the edge's own wavevector, the next band of its spin lies 0.60 eV lower. Among the states within 0.1 eV of the edge, that vertical distance falls to about 0.46 eV.", "The gap of these bands, 1.44 eV, is well under HSE06's, 2.66, but HSE06 can overstate the gaps of such compounds, so either may be the nearer.", "The magnetic cell is twice as large as the crystal's primitive cell. That folds the bands, so the next band can be the same one, brought from another wavevector."], "on_the_method": {"known_error": "We have no test on magnets or on bands as narrow as its holes', whose masses depend strongly on the functional and the U, and whose real carriers often hop as small polarons."}}, "run_times": {"this_property": ["r²SCAN+U single point with band energies, 6 runs (24 atoms, 256 k-points, spin-polarised): from 20 s (bands at 2 k-points) to 1.7 min (bands at 320 k-points) on 16 vCPUs, summing to 5.4 min.", "BoltzTraP2, band interpolation and Boltzmann transport (24 atoms, 10 bands, 510 irreducible k-points): 16 s on 4 vCPUs (Intel Xeon).", "Together these used 88 vCPU-minutes."]}}